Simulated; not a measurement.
{"formula": "Rb3PaTe4", "space_group": "Cmmm", "property": "orbital make-up of the electronic states", "method": {"name": "r²SCAN+rVV10, with Löwdin's projections of the states", "program": "our DFT code", "known_error": "In our tests on 61 crystals, our DFT code and VASP agreed within 0.05 eV on a centre and 1 point on a share nine times in ten, but another choice of orbitals often changes a share by 10 to 60% of itself, and typically moves a centre by 0.1 eV, or by 0.3 for an early metal's d and 0.7 for a metal's p."}, "notes": ["Our DFT code projects the states on free atoms' orbitals, made orthogonal by Löwdin's method, and our own script averages over energy, so counts and shares are approximate.", "A shell's centre is the mean energy of the middle 80% of its filled states, over all its element's atoms, and its marks are the means around their 10% and 90% points. Its count includes its share of the bonds, so a formally empty shell has one too.", "Energies are from the valence-band top, and states are counted down to −12 eV, or −17 for Rb 4p, Pa 6d, Te 5s and Te 5p. A shell may have gaps between its marks, so its centre is a mean and needn't be a level. Weight in a distant band can pull a mark far out, and the centre too.", "In reality the 5f states of Pa are much changed by spin–orbit coupling and by correlation, which are left out, so their figures are only a rough guide.", "The shares of the highest filled and the lowest empty state are means over any states that are degenerate with them. Those within 0.3 eV can differ, since a flatter band nearby can outweigh that state.", "The rest of the states lies in shells that aren't named, such as most elements' outer s, or in no orbital, as between the atoms. Most metals' empty p shells aren't projected on, so their neighbours' counts and shares take in part of that weight.", "The d shell of Pa is wide enough to take in part of the neighbours' states, so its weight in the filled states can be too high.", "These states are calculated without spin–orbit coupling, which would split Rb 4p and Te 5p.", "The remaining notes are on the crystal's structure and ground state.", "Few compounds of Pa have been made, so a missing competing phase is likelier than usual.", "Without spin–orbit coupling, a narrow gap in r²SCAN+rVV10 of a compound of Sb, Te, Hg or Tl can be too wide as well as too narrow.", "With spin–orbit coupling a gap in r²SCAN+rVV10 is usually too narrow, so it needn't be nearer the real one than the gap without."], "structure": {"cell": {"a": 10.26, "b": 13.972, "c": 4.68}, "sites": [["Rb", "2a", 0, 0, 0], ["Rb", "4f", 0.25, 0.25, 0.5], ["Pa", "2b", 0.5, 0, 0], ["Te", "4h", 0.3011, 0, 0.5], ["Te", "4i", 0, 0.2908, 0]], "relaxed_in": "r²SCAN+rVV10", "starting_structure": "a calculated one from the Alexandria database"}, "values": {"filled_shells": {"Rb 4p": {"electrons_per_atom": 6.0, "centre_eV": -11.02, "lower_mark_eV": -11.9, "upper_mark_eV": -10.2}, "Pa 6d": {"electrons_per_atom": 2.8, "centre_eV": null, "lower_mark_eV": null, "upper_mark_eV": -1.3}, "Pa 5f": {"electrons_per_atom": 1.7, "centre_eV": -0.94, "lower_mark_eV": -1.8, "upper_mark_eV": -0.4}, "Te 5s": {"electrons_per_atom": 1.7, "centre_eV": -9.89, "lower_mark_eV": -10.9, "upper_mark_eV": -9.2}, "Te 5p": {"electrons_per_atom": 4.7, "centre_eV": -1.43, "lower_mark_eV": -2.6, "upper_mark_eV": -0.4}}, "shares_within_0.3_eV_of_the_valence_band_top_percent": {"Te 5p": 91, "Pa 5f": 6, "Pa 6d": 1, "the rest": 3}, "shares_within_0.3_eV_of_the_conduction_band_bottom_percent": {"Pa 5f": 95, "Te 5p": 2, "Pa 6d": 2, "the rest": 1}, "shares_of_the_highest_filled_state_percent": {"Te 5p": 97, "the rest": 3}, "shares_of_the_lowest_empty_state_percent": {"Pa 5f": 98, "Te 5p": 1, "the rest": 1}}, "ground_state": {"method": "r²SCAN+rVV10", "program": "our DFT code", "energy_above_hull_meV_per_atom": 15, "magnetic_order": "none"}, "notes_on_the_results": {"notes": ["Part of Pa 6d lies far down, among the s bands, which pull its lower mark down to −10.0 eV, and can pull its centre too, which comes out at −2.96 eV, so neither is given as a value.", "The highest energy at which Rb 4p holds most of the states is −10.47 eV, with no empty range between that and the next filled states."]}, "run_times": {"this_property": ["Our DFT code, r²SCAN+rVV10 single point with density of states (8 atoms, 96 k-points, 588-point k-mesh for the density of states): 38 s on 16 vCPUs (Intel Xeon)."]}}